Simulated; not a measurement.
{"material": "amorphous Sb₂₄Se₇₆", "family": "infrared chalcogenide glasses", "design": {"base": "Se", "second": "Sb", "second_percent": 24, "third": null, "third_percent": 0, "fourth": null, "fourth_percent": 0}, "nominal_atomic_percent": {"Sb": 24.0, "Se": 76.0}, "method": "One cell of this glass. A learned potential (a NEP) made a melt of about 100 atoms at 1400 K. The DFT code then cooled it on r²SCAN+rVV10's own forces, from 1200 to 300 K at 14 K/ps under 0.3 GPa, at Γ, with large-core PAW datasets, a cutoff of 300 eV, a smearing of 0.15 eV, steps of 10 fs and a loose convergence of the electrons. It then relaxed the atoms and the volume at 0 K, with its usual datasets. One cell's values scatter about the glass's. The load was chosen to bring six trial glasses near their measured densities when a learned potential cooled them. So fast a quench leaves more disorder than a real glass has, and the composition may really crystallise or unmix. The DFT code calculated the cells in r²SCAN+rVV10 at Γ, without spin. A cell counts as relaxed if no force is over 0.15 eV/Å. A learned potential proposes how the ions follow a strain or a field, and directions in which it slides are pinned. That can leave one cell's modulus a fifth too high. The moduli are Voigt's averages, an upper bound. Neighbours are counted within 0.4 Å of the sum of their covalent radii but not across four-membered rings, and their means are over the atoms. The mean bond length averages each kind of bond's median. The formation energy is from the elements' crystals, in the same build and at the same cutoff but on their own k-meshes, with no correction. The electrons' responses are plain r²SCAN's. ε∞ and the Born charges are by perturbation theory, on a shifted 2×2×2 mesh. The spectrum is the DFT code's, of independent electrons on a 2×2×2 mesh, with the empty bands raised by HSE06's shift. Tauc's line is fitted where α is 100,000 to 400,000 per cm. The index is at 1550 nm, from that spectrum alone. The index leaves out the defects' absorption, below the Tauc gap or under 0.25 eV in r²SCAN. From that cut up to the foot of the range of Tauc's fit, or to 0.2 eV above the cut if that is higher, ε₂ is capped by a curve of Tauc's form, (1 − cut/E)², which is scaled to meet the spectrum there, so that ε₂ falls to zero with no step. That shape is a choice. The cut, and the share of ε₂ that the cap keeps, are the whole glass's. A nearly gapless cell's index can be a fifth from the others'. In plain r²SCAN this cell's gap is 1.13 eV at Γ, but 1.00 eV on the spectrum's mesh, so a gap at Γ overstates its band gap.", "check_against_measurements": "None of these values has been checked against measurements.", "atoms_in_the_cell": {"Sb": 24, "Se": 76}, "density_g_per_cm3": 4.799, "youngs_modulus_gpa": null, "mean_coordination": 2.32, "mean_bond_length_angstrom": 2.54, "formation_energy_ev_per_atom": -0.062, "static_dielectric_constant": 19.173, "refractive_index": 3.011, "tauc_gap_ev": 1.452, "bulk_modulus_gpa": null, "shear_modulus_gpa": null, "electronic_dielectric_constant": 9.236, "hse06_gap_between_levels_at_gamma_ev": 1.569, "failures": [], "structure_relaxed_by_dft": {"cubic_cell_side_angstrom": 14.562, "positions_angstrom": {"Sb": [[10.849, 3.375, 13.456], [7.413, 14.456, 13.65], [1.94, 0.593, 12.004], [2.144, 1.471, 4.617], [7.479, 9.675, 1.305], [3.333, 5.04, 8.611], [5.525, 1.722, 9.016], [6.255, 3.387, 13.864], [0.393, 3.734, 12.146], [4.287, 11.091, 8.014], [14.151, 11.07, 10.911], [2.872, 8.591, 4.839], [2.182, 8.23, 10.341], [14.271, 5.586, 5.421], [13.999, 9.175, 2.576], [10.073, 7.553, 6.874], [12.337, 1.58, 6.736], [13.75, 5.189, 1.056], [11.488, 11.54, 7.177], [7.754, 3.706, 6.588], [6.086, 7.191, 6.282], [7.838, 10.647, 5.456], [11.767, 4.751, 9.237], [4.742, 6.832, 0.955]], "Se": [[6.251, 8.983, 4.285], [10.673, 1.107, 9.637], [0.611, 2.836, 0.295], [3.813, 5.87, 13.215], [11.702, 12.605, 4.073], [0.553, 14.103, 1.897], [10.123, 0.345, 7.447], [1.193, 10.244, 9.026], [2.543, 4.271, 6.188], [0.907, 2.494, 6.642], [5.181, 1.069, 13.068], [14.132, 1.398, 11.356], [3.531, 12.557, 14.135], [4.244, 13.943, 1.452], [10.897, 12.412, 11.615], [11.297, 3.994, 6.775], [12.276, 7.225, 2.439], [10.824, 13.923, 13.507], [4.711, 8.786, 10.821], [5.789, 0.814, 5.091], [3.819, 8.534, 7.386], [6.646, 11.541, 12.585], [13.864, 6.313, 8.864], [4.121, 6.237, 4.72], [4.929, 3.614, 1.528], [12.19, 9.374, 10.442], [9.066, 12.792, 10.184], [2.491, 11.742, 6.233], [7.614, 10.972, 10.541], [12.024, 1.494, 4.138], [4.686, 13.868, 9.9], [1.339, 13.059, 13.511], [6.738, 5.259, 1.612], [9.747, 2.057, 3.933], [11.548, 10.329, 4.783], [0.544, 4.357, 9.316], [2.563, 10.018, 1.236], [11.444, 3.945, 1.341], [8.917, 7.441, 1.493], [6.118, 4.891, 8.292], [2.349, 13.94, 9.733], [1.912, 11.536, 2.927], [6.137, 3.099, 4.63], [3.695, 12.351, 4.265], [9.184, 2.898, 9.947], [1.691, 9.308, 12.66], [13.688, 1.093, 0.885], [8.66, 11.019, 13.963], [8.767, 14.541, 4.47], [13.162, 9.032, 14.5], [12.726, 5.005, 12.39], [0.664, 4.699, 3.171], [13.044, 12.972, 9.332], [13.775, 12.777, 7.046], [10.022, 7.2, 13.974], [7.277, 1.919, 11.04], [12.422, 9.221, 8.109], [0.326, 8.175, 5.451], [5.143, 6.533, 11.382], [0.158, 7.646, 13.353], [12.226, 12.527, 0.145], [5.787, 8.763, 14.177], [8.221, 9.245, 7.638], [10.964, 10.774, 1.093], [0.266, 14.249, 4.278], [1.716, 7.912, 2.078], [9.172, 5.347, 12.85], [3.841, 0.646, 6.422], [6.387, 13.094, 1.196], [8.277, 2.096, 0.383], [9.699, 13.006, 2.899], [3.539, 2.95, 10.131], [8.372, 5.883, 5.261], [6.265, 12.24, 6.715], [11.876, 6.023, 4.441], [9.843, 6.511, 9.216]]}}, "notes_on_the_results": {"why_null": "Values of youngs_modulus_gpa, bulk_modulus_gpa and shear_modulus_gpa that aren't known to be sound are left out."}, "run_times": ["melt and quench on a learned NEP in LAMMPS, and an anneal on PET-MAD-S 1.6, of which only 4 hot melts are used here, 6 runs (100 atoms): 764 to 901 s each on 4 vCPUs (Intel Xeon).", "r²SCAN+rVV10 dynamics in the DFT code, for one of a quench's four stages, 16 runs (100 atoms): 167 to 248 s each on one H100.", "r²SCAN+rVV10 relaxation, 4 runs (100 atoms): 105 to 723 s each on 8 vCPUs (AMD EPYC, Intel Xeon).", "r²SCAN optical spectrum and HSE06 levels in the DFT code, 4 runs (100 atoms): 148 to 445 s each on 16 vCPUs (AMD EPYC, Intel Xeon).", "r²SCAN+rVV10 elastic constants in the DFT code, with the ions' moves proposed by the learned potential PET-MAD-S 1.6, 4 runs (100 atoms): 197 to 496 s each on 16 vCPUs (AMD EPYC, Intel Xeon).", "r²SCAN response to a field in the DFT code, 4 runs (100 atoms): 23 to 32 s each on one H100.", "r²SCAN+rVV10 force constants in the DFT code, along moves proposed by the learned potential PET-MAD-S 1.6, 4 runs (100 atoms): 242 to 369 s each on 16 vCPUs (Intel Xeon)."]}